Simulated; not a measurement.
{"formula": "CsNbB2O6", "space_group": "Pmn2_1", "property": "relaxed structure and ground state", "method": {"name": "PBE+D3", "program": "dft", "in_general": "The crystal is relaxed with density functional theory in a plane-wave PAW code, using PBE+D3, with spin. That is PBE, a GGA functional, with the D3(BJ) correction for dispersion forces. DFT starts from a learned potential's guess (PET-MAD or PET-OMat) where that lies near the starting structure, and from the starting structure too where the guess goes far. A few collinear magnetic orders are tried wherever a moment survives, and the relaxation keeps the starting symmetry unless such an order lowers it. All this is at 0 K, for perfectly ordered crystals, without zero-point energy, spin–orbit coupling or a Hubbard U."}, "structure": {"cell": {"a": 7.598, "b": 4.011, "c": 9.774}, "sites": [["Cs", "2a", 0, 0.0346, 0], ["Nb", "2a", 0, 0.376, 0.3921], ["B", "4b", 0.1634, 0.5126, 0.6802], ["O", "2a", 0, 0.539, 0.7466], ["O", "2a", 0, 0.9274, 0.3918], ["O", "4b", 0.1774, 0.4323, 0.5456], ["O", "4b", 0.1908, 0.4246, 0.2571]], "relaxed_in": "PBE+D3", "starting_structure": "a measured one from the Crystallography Open Database", "before_relaxation": {"space_group": "Pmn2_1", "cell": {"a": 7.527, "b": 3.988, "c": 9.717}, "sites": [["Cs", "2a", 0, 0.073, 0], ["Nb", "2a", 0, 0.3852, 0.3913], ["B", "4b", 0.1633, 0.509, 0.6784], ["O", "2a", 0, 0.535, 0.7453], ["O", "2a", 0, 0.94, 0.3904], ["O", "4b", 0.1782, 0.446, 0.5432], ["O", "4b", 0.1902, 0.437, 0.2677]]}}, "values": {"volume_Å3_per_atom": 14.89, "density_g_per_cm3": 3.83, "formation_energy_eV_per_atom": -2.53, "band_gap_eV": 3.34, "least_direct_gap_eV": 3.51, "magnetic_order": "none"}, "measured": ["Measured at an unlisted temperature: a = 7.527 Å, b = 3.988 Å and c = 9.717 Å (Akella and Keszler, Journal of Solid State Chemistry, 1995; COD 1510644). The relaxed volume is 2.1% larger. In the measured cell, the relaxed fractional coordinates put every atom within 0.16 Å of its measured place."], "notes_on_the_results": {"notes": ["Relaxed CsNbB₂O₆: space group Pmn2_1, 20 atoms in the primitive cell, 14.89 Å³ per atom, 3.83 g/cm³", "Neighbours: Cs has 8 O at 3.12 to 3.30 Å [5 more O at 3.79 to 3.85 Å]. Nb has 6 O at 1.80 to 2.21 Å [NbO₆ octahedron, uneven bonds, angles 83 to 96°]. B has 3 O (2 at 1.36 and 1 at 1.41 Å). O1 has 2 B at 1.41 Å (124° apart) and 2 Cs at 3.18 and 3.20 Å. O2 has 2 Nb at 1.80 and 2.21 Å (180° apart). O3 has 1 B at 1.36 Å, 1 Nb at 2.03 Å (B–O–Nb 134°) and 2 Cs at 3.12 and 3.28 Å. O4 has 1 B at 1.36 Å, 1 Nb at 1.97 Å (B–O–Nb 171°) and 1 Cs at 3.30 Å. The shortest Cs–B distance is 3.60 Å.", "DFT ends in this structure both from the starting structure and from a learned potential's guess.", "Formation energy: −2.530 eV per atom, from bcc Cs (space group Im-3m), bcc Nb (space group Im-3m), α-rhombohedral B (space group R-3m) and O₂ molecules.", "Magnetism: no moments survive from a start with parallel spins.", "Band gap (PBE+D3): 3.34 eV, indirect, from the zone-boundary point k = (0, 0.5, 0) to Γ. The least direct gap is 3.51 eV, at Γ. Here k is in the reciprocal axes of the conventional cell."]}, "run_times": {"this_calculation": ["PBE+D3 single point, 3 runs (20 atoms): from 21 s (126 k-points) to 24 s (36 k-points, spin-polarised) on 4 vCPUs (AMD EPYC), summing to 68 s.", "PBE+D3 relaxation, 2 runs (20 atoms): 26 s (24 k-points, 8 steps) and 27 s (36 k-points, 7 steps) on 4 vCPUs (AMD EPYC).", "PBE+D3 single point with band energies (20 atoms, 36 k-points, bands at 68 k-points): 9 s on 16 vCPUs (AMD EPYC).", "PBE+D3 single point with band energies, 2 runs (20 atoms, 36 k-points): 15 s (bands at 10 k-points) and 21 s (bands at 26 k-points) on 4 vCPUs (AMD EPYC).", "s-dftd3, D3 dispersion energies at several volumes (20 atoms): 2 s on 4 vCPUs (AMD EPYC).", "Together these used 13 vCPU-minutes."]}}